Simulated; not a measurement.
{"material": "amorphous SiO₂/largely crystalline HfO₂ with an oxide layer of 75% Ge and 25% Ce", "family": "dipole layers between amorphous silica and largely crystalline hafnia", "design": {"dopant": "Ge", "codopant": "Ce", "share": 25}, "added_cations_1e14_per_cm2": {"Ce": 1.81, "Ge": 5.44}, "method": "Learned potentials made this structure. NEP89 quenched the two films, and PET-MAD relaxed them, and then, with every mass set to 25 u, melted the middle of the stack at 5000 K, held it at 3200 K for 4.5 ps, cooled it to 1400 K in 9 ps and then to 100 K, and relaxed it. r²SCAN at 500 eV (PAW, Γ point, dipole correction) then relaxed it for up to 12 steps, towards 0.12 eV/Å. Atoms tagged 0 stayed where the potentials put them, and those tagged 2 moved as one body. The undoped stacks' and crystalline oxides' values were calculated beforehand in the DFT code, with the same PAW files. A threshold shift is the vacuum step of a blank, which is the same stack with a layer of HfO₂, less this stack's.", "check_against_measurements": "This method missed its check: for six elements, differences between mean shifts were 0.32 V off, where 0.25 was allowed and predicting no change gives 0.44. That supports a large change's direction, and not its size. The other quantities are unchecked. No measured shift was compared for Ce. No measured shift was compared for Ge.", "limits": "There is no silicon channel, gate metal or fixed charge, and the layer was put at the interface by hand. The potentials have no explicit long-range electrostatics. PET-MAD's energies favour large dipoles more than r²SCAN's do, so it probably exaggerates differences between layers. The slab's free faces can set its gap. The melt's height is fixed by an assumed volume for each oxide, which the added thickness mostly repeats.", "note": "This is one small glass. Its step scatters from glass to glass by 0.6 to 1.2 V, depending on the layer, so only the mean of many is a prediction. A state's shares are as the DFT code divides it among the atoms, and another division would give other shares.", "zero_of_the_shifts": "The blank only adds HfO₂ to HfO₂, which should shift nothing, yet its vacuum step lies 0.26 ± 0.05 V from that of the stack with no layer, for an unknown cause. So the zero of these shifts is unsure by about that much, and those from the blank were mostly more negative than the measured ones.", "threshold_shift_of_all_cells_V": {"mean": -0.281, "standard_error": 0.07, "cells": 121, "mean_from_the_stack_with_no_layer": -0.006}, "r2SCAN": {"vacuum_step_hafnia_less_silica_eV": -0.124, "slab_gap_eV": 0.917, "highest_filled_state_shares": {"O": 0.95, "Si": 0.0, "Hf": 0.05, "Ge": 0.0, "Ce": 0.0}, "lowest_empty_state_shares": {"O": 0.04, "Si": 0.0, "Hf": 0.0, "Ge": 0.0, "Ce": 0.96}, "threshold_shift_V": -0.842, "largest_force_left_eV_per_angstrom": 0.088, "dopants": {"Ce": {"effective_coordination_number": 3.82, "oxygen_bond_angstrom": 2.161, "share_of_its_oxygens_on_Si": 0.5, "share_of_its_oxygens_on_Hf": 0.0}, "Ge": {"effective_coordination_number": 4.08, "oxygen_bond_angstrom": 1.768, "share_of_its_oxygens_on_Si": 0.24, "share_of_its_oxygens_on_Hf": 0.43}}, "Si_O_Si_bridges": 43, "oxygens_on_one_Si": 10, "O_O_bonds": 0}, "HSE06_on_that_structure": {"vacuum_step_hafnia_less_silica_eV": -0.111, "slab_gap_eV": 2.406}, "structure_from_the_learned_potentials": {"cell_angstrom": [10.5, 10.5, 29.0], "elements": "O Si Si Si O O O Si O O O O O O O Si O O Si Si O O Si O O Si O O Si O Si O Si O Si O O O Si O O O O O Si Si O O O Si O O O O Si O O Si O O O O O Si O Si O Si Si Si O O O O Hf O O O Hf Hf O Hf O Hf Hf O O Hf O O O O Hf O O O O Hf Hf O O O Hf O O Hf O O O O Hf O Hf Hf O O Hf Hf Hf O O O O O O O O O Hf O O Hf Hf Hf Hf O O O O Hf O O O O Ge Ge Ge O Ge O O O O O O O O O Ce Ge O O O O Ce O Ge O", "tags": "000101011001010100111011011100010111100000010000100101010111101011000101121212111112222212121112122222221121222112121211212212111121221211222111111111111111111111111111", "positions_angstrom": [[7.743, 0.365, 5.48], [9.655, 6.299, 8.099], [7.18, 1.645, 6.355], [8.902, 5.612, 10.943], [1.966, 5.513, 5.682], [2.895, 3.961, 9.676], [10.245, 7.582, 7.314], [2.182, 9.194, 10.328], [1.24, 10.493, 10.786], [6.762, 8.245, 5.286], [7.498, 1.3, 7.933], [9.677, 9.674, 9.51], [8.402, 5.485, 7.448], [5.452, 9.236, 13.468], [0.429, 5.288, 8.02], [8.19, 1.466, 15.008], [3.124, 0.401, 6.706], [3.268, 7.054, 7.444], [2.592, 6.96, 14.282], [2.331, 4.029, 11.183], [7.281, 5.664, 10.917], [9.973, 4.476, 5.729], [6.355, 6.893, 10.396], [5.762, 7.612, 11.709], [5.882, 6.712, 7.273], [0.844, 6.761, 11.95], [8.744, 9.003, 11.95], [7.248, 10.331, 10.063], [1.796, 0.036, 7.576], [5.55, 1.588, 6.156], [4.544, 6.226, 8.031], [1.298, 7.933, 10.896], [3.195, 3.532, 8.123], [9.46, 6.429, 9.664], [10.075, 2.723, 11.339], [7.483, 2.735, 14.256], [9.256, 4.064, 11.057], [1.057, 1.199, 8.471], [6.973, 10.341, 8.482], [4.412, 6.795, 5.146], [4.245, 4.676, 7.649], [9.366, 8.758, 5.294], [4.045, 2.17, 8.232], [5.021, 6.463, 9.57], [7.913, 9.271, 5.875], [8.308, 4.665, 6.051], [7.144, 5.593, 5.247], [2.264, 9.379, 8.622], [1.165, 2.936, 11.247], [2.872, 6.86, 5.867], [5.365, 10.351, 8.124], [7.457, 7.923, 9.787], [7.734, 9.245, 7.523], [3.622, 9.156, 11.126], [6.051, 6.814, 5.661], [9.665, 1.686, 10.157], [7.751, 3.126, 6.025], [8.355, 9.176, 10.398], [2.559, 7.954, 15.6], [1.804, 10.048, 13.723], [2.947, 5.448, 14.73], [1.903, 3.441, 7.111], [9.738, 6.437, 12.074], [0.908, 4.65, 6.588], [1.659, 5.47, 11.46], [4.534, 8.501, 12.362], [0.64, 10.018, 6.605], [0.274, 8.526, 6.114], [4.538, 0.976, 7.274], [0.128, 0.519, 9.66], [1.712, 7.989, 5.476], [8.333, 0.097, 14.084], [8.612, 9.069, 17.913], [2.124, 5.858, 22.032], [9.502, 2.353, 19.746], [10.097, 2.363, 21.826], [9.583, 4.558, 14.511], [2.125, 9.359, 22.035], [4.701, 2.362, 19.672], [4.389, 5.696, 19.725], [8.362, 6.052, 18.208], [9.772, 5.984, 19.681], [0.686, 9.429, 18.146], [3.591, 9.358, 23.433], [6.255, 0.615, 22.331], [7.37, 2.366, 22.034], [4.842, 5.864, 21.849], [6.255, 7.612, 22.331], [5.159, 3.689, 17.902], [4.886, 0.612, 23.805], [4.264, 2.944, 15.103], [7.701, 4.115, 23.85], [9.911, 9.372, 19.741], [5.993, 7.754, 20.318], [0.7, 4.416, 20.02], [7.368, 9.364, 22.036], [3.513, 7.544, 19.954], [3.59, 2.357, 23.433], [8.847, 2.363, 23.414], [10.14, 7.613, 23.78], [7.699, 0.616, 23.848], [10.096, 5.862, 21.826], [3.589, 5.858, 23.431], [4.842, 9.363, 21.85], [0.797, 7.569, 20.129], [1.954, 0.576, 18.452], [2.442, 7.607, 23.849], [3.354, 3.909, 19.937], [2.443, 4.108, 23.849], [4.886, 7.609, 23.806], [1.011, 0.608, 22.314], [3.411, 3.767, 12.402], [2.031, 7.691, 18.494], [1.01, 4.108, 22.311], [3.436, 0.736, 19.872], [2.442, 0.607, 23.854], [7.147, 4.38, 18.346], [8.847, 5.862, 23.413], [1.813, 3.972, 18.419], [5.956, 4.091, 20.208], [10.141, 4.11, 23.782], [8.697, 7.691, 20.122], [10.138, 0.612, 23.781], [4.886, 4.111, 23.807], [5.822, 6.1, 18.367], [4.843, 2.365, 21.85], [5.987, 0.654, 20.136], [7.785, 2.416, 18.534], [4.598, 9.4, 19.732], [2.758, 5.795, 18.242], [2.125, 2.356, 22.035], [7.148, 7.612, 18.731], [1.01, 7.609, 22.311], [8.846, 9.362, 23.413], [7.162, 0.478, 18.185], [7.369, 5.863, 22.034], [0.068, 9.214, 15.492], [8.702, 4.246, 19.87], [7.7, 7.612, 23.848], [6.255, 4.114, 22.332], [10.096, 9.362, 21.826], [7.169, 5.862, 13.924], [0.76, 0.418, 20.236], [7.463, 0.873, 16.296], [1.834, 9.597, 15.419], [7.826, 4.44, 14.738], [0.138, 3.411, 15.313], [3.174, 9.319, 18.265], [4.484, 2.519, 16.784], [0.82, 4.179, 16.696], [7.395, 4.317, 16.394], [3.633, 7.42, 13.149], [2.994, 2.398, 17.791], [1.162, 7.105, 13.505], [0.523, 2.218, 18.489], [6.015, 9.237, 18.246], [2.251, 0.425, 16.381], [8.677, 0.452, 19.693], [7.353, 8.043, 13.815], [3.042, 3.794, 14.136], [9.764, 1.865, 15.424], [1.506, 2.998, 14.265], [8.378, 7.786, 15.604], [5.233, 1.22, 17.705], [10.278, 10.449, 13.221], [9.793, 1.936, 12.694], [9.702, 8.242, 16.721], [0.16, 7.015, 17.593]]}, "structure_after_r2SCAN": {"cell_angstrom": [10.5, 10.5, 29.0], "elements": "O Si Si Si O O O Si O O O O O O O Si O O Si Si O O Si O O Si O O Si O Si O Si O Si O O O Si O O O O O Si Si O O O Si O O O O Si O O Si O O O O O Si O Si O Si Si Si O O O O Hf O O O Hf Hf O Hf O Hf Hf O O Hf O O O O Hf O O O O Hf Hf O O O Hf O O Hf O O O O Hf O Hf Hf O O Hf Hf Hf O O O O O O O O O Hf O O Hf Hf Hf Hf O O O O Hf O O O O Ge Ge Ge O Ge O O O O O O O O O Ce Ge O O O O Ce O Ge O", "tags": "000101011001010100111011011100010111100000010000100101010111101011000101121212111112222212121112122222221121222112121211212212111121221211222111111111111111111111111111", "positions_angstrom": [[7.743, 0.365, 5.48], [9.655, 6.299, 8.099], [7.18, 1.645, 6.355], [8.799, 5.729, 10.896], [1.966, 5.513, 5.682], [2.868, 4.006, 9.659], [10.245, 7.582, 7.314], [2.104, 9.269, 10.305], [1.196, 10.571, 10.766], [6.762, 8.245, 5.286], [7.498, 1.3, 7.933], [9.621, 9.723, 9.544], [8.402, 5.485, 7.448], [5.326, 9.571, 13.323], [0.429, 5.288, 8.02], [7.832, 1.877, 14.971], [3.124, 0.401, 6.706], [3.268, 7.054, 7.444], [2.398, 7.262, 14.303], [2.227, 4.148, 11.132], [7.183, 5.768, 10.976], [9.973, 4.476, 5.729], [6.249, 6.992, 10.469], [5.591, 7.724, 11.739], [5.882, 6.712, 7.273], [0.735, 6.875, 11.893], [8.636, 9.194, 12.024], [7.213, 10.424, 10.065], [1.796, 0.036, 7.576], [5.55, 1.588, 6.156], [4.544, 6.226, 8.031], [1.214, 8.02, 10.835], [3.195, 3.532, 8.123], [9.356, 6.549, 9.617], [9.979, 2.874, 11.241], [7.123, 3.12, 14.182], [9.181, 4.188, 10.821], [1.057, 1.199, 8.471], [6.973, 10.341, 8.482], [4.412, 6.795, 5.146], [4.245, 4.676, 7.649], [9.366, 8.758, 5.294], [4.045, 2.17, 8.232], [4.978, 6.525, 9.569], [7.913, 9.271, 5.875], [8.308, 4.665, 6.051], [7.144, 5.593, 5.247], [2.264, 9.379, 8.622], [1.074, 3.035, 11.177], [2.872, 6.86, 5.867], [5.365, 10.351, 8.124], [7.366, 8.027, 9.893], [7.734, 9.245, 7.523], [3.539, 9.292, 11.074], [6.051, 6.814, 5.661], [9.617, 1.725, 10.152], [7.751, 3.126, 6.025], [8.298, 9.275, 10.457], [2.262, 8.304, 15.572], [1.508, 10.345, 13.672], [2.796, 5.763, 14.758], [1.903, 3.441, 7.111], [9.637, 6.54, 12.016], [0.908, 4.65, 6.588], [1.526, 5.585, 11.358], [4.406, 8.702, 12.33], [0.64, 10.018, 6.605], [0.274, 8.526, 6.114], [4.538, 0.976, 7.274], [0.088, 0.566, 9.657], [1.712, 7.989, 5.476], [8.027, 0.492, 14.069], [8.038, 9.593, 17.874], [1.509, 6.399, 21.986], [8.902, 2.915, 19.703], [9.482, 2.904, 21.779], [9.153, 4.979, 14.448], [1.51, 9.9, 21.989], [4.155, 2.874, 19.64], [3.823, 6.216, 19.691], [7.764, 6.573, 18.15], [9.174, 6.516, 19.633], [0.037, 9.898, 18.011], [2.976, 9.898, 23.386], [5.64, 1.155, 22.284], [6.755, 2.907, 21.987], [4.227, 6.405, 21.802], [5.64, 8.153, 22.285], [4.585, 4.183, 17.828], [4.27, 1.152, 23.759], [3.855, 3.178, 15.045], [7.086, 4.655, 23.803], [9.304, 9.907, 19.723], [5.389, 8.269, 20.258], [0.104, 4.964, 19.948], [6.752, 9.905, 21.989], [2.927, 8.064, 19.961], [2.975, 2.898, 23.386], [8.232, 2.904, 23.367], [9.525, 8.154, 23.734], [7.084, 1.156, 23.802], [9.481, 6.403, 21.779], [2.974, 6.399, 23.384], [4.227, 9.904, 21.803], [0.187, 8.134, 20.117], [1.377, 1.098, 18.371], [1.827, 8.148, 23.803], [2.779, 4.4, 19.863], [1.828, 4.649, 23.802], [4.271, 8.15, 23.76], [0.396, 1.149, 22.267], [3.246, 3.981, 12.401], [1.469, 8.169, 18.544], [0.396, 4.648, 22.264], [2.849, 1.285, 19.78], [1.827, 1.148, 23.807], [6.561, 4.904, 18.278], [8.232, 6.402, 23.367], [1.269, 4.48, 18.386], [5.36, 4.637, 20.148], [9.526, 4.65, 23.735], [8.092, 8.22, 20.069], [9.523, 1.153, 23.735], [4.271, 4.652, 23.76], [5.226, 6.621, 18.303], [4.228, 2.905, 21.803], [5.401, 1.166, 20.102], [7.186, 2.934, 18.495], [4.019, 9.932, 19.694], [2.21, 6.313, 18.232], [1.51, 2.897, 21.988], [6.559, 8.134, 18.681], [0.395, 8.15, 22.264], [8.231, 9.903, 23.367], [6.622, 0.984, 18.138], [6.754, 6.404, 21.988], [-0.259, 9.523, 15.403], [8.091, 4.783, 19.821], [7.086, 8.153, 23.801], [5.64, 4.654, 22.285], [9.481, 9.903, 21.779], [6.797, 6.256, 13.902], [0.208, 0.879, 20.144], [7.063, 1.336, 16.254], [1.516, 9.928, 15.381], [7.413, 4.815, 14.707], [-0.245, 3.867, 15.224], [2.557, 9.821, 18.26], [3.946, 2.958, 16.758], [0.407, 4.675, 16.588], [6.889, 4.75, 16.329], [3.5, 7.742, 13.236], [2.403, 2.877, 17.668], [1.026, 7.273, 13.434], [-0.048, 2.753, 18.464], [5.435, 9.76, 18.202], [1.773, 0.826, 16.304], [8.096, 0.999, 19.668], [7.108, 8.379, 13.843], [2.735, 4.134, 14.086], [9.402, 2.301, 15.379], [1.109, 3.522, 14.135], [8.034, 8.256, 15.648], [4.699, 1.686, 17.668], [9.985, 10.792, 13.263], [9.578, 2.26, 12.652], [9.317, 8.825, 16.812], [-0.383, 7.453, 17.654]]}, "run_times": ["melt and quench of 2 cells with the learned potential PET-MAD, 64 runs (168 atoms): 2,099 to 6,248 s each on 4 vCPUs (AMD EPYC, Intel Xeon).", "r²SCAN relaxation, 127 runs (168 atoms): 336 to 10,335 s each on 16 vCPUs (AMD EPYC, Intel Xeon).", "HSE06 single point, 4 runs (168 atoms): 605 to 1,280 s each on 16 vCPUs (AMD EPYC, Intel Xeon)."]}